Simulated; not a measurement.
{"formula": "InAl2P3", "space_group": "Cc", "property": "dielectric response", "method": {"name": "r²SCAN perturbation theory, at 0 K", "program": "dft", "known_error": "In our tests against measurements, in r²SCAN, electronic permittivities of main-group and closed-shell compounds were typically 4% too high (65 crystals), and static ones under 20 were 4% off (85, mostly measured at room temperature)."}, "notes": ["The indices and the reflectance, at normal incidence, hold well below the gap and above the vibrations, and the polarisability is by Clausius and Mossotti's relation. A single permittivity is a mean over directions, and the single index and the reflectance follow from the mean electronic permittivity. The principal indices are listed lowest first, and the birefringence is their spread.", "Tensors have x along a and y in the plane of a and b, and a Born tensor is that of the atom at its site's listed position, with a row for each direction of the field. An element's sites are numbered in the structure's order.", "The listed frequencies are harmonic, at Γ and transverse, with each degenerate set given once. Stability away from Γ wasn't calculated.", "The static permittivity is for a cell that keeps its shape, so it leaves out any part from a piezoelectric strain.", "The remaining notes are on the crystal's structure and ground state.", "The gap in r²SCAN is typically 20 to 30% too narrow, by our tests."], "caution": "Some of these results are doubtful; see the notes after them.", "structure": {"cell": {"a": 6.87, "b": 11.917, "c": 6.865, "beta": 109.34}, "sites": [["In", "4a", 0, 0.0863, 0], ["Al", "4a", 0.0002, 0.4172, 1], ["Al", "4a", 0.0006, 0.2535, 0.5005], ["P", "4a", 0.1067, 0.4179, 0.3673], ["P", "4a", 0.1331, 0.2609, 0.869], ["P", "4a", 0.137, 0.093, 0.3906]], "relaxed_in": "r²SCAN", "starting_structure": "a calculated one from the Alexandria database"}, "values": {"static_permittivity": 10.5, "electronic_permittivity": 8.02, "ionic_permittivity": 2.48, "refractive_index": 2.83, "principal_refractive_indices": [2.819, 2.835, 2.842], "birefringence": 0.023, "reflectance_below_the_gap": 0.229, "electronic_polarisability_Å3_per_formula_unit": 22.2, "static_permittivity_tensor": [[10.5, 0, 0.1], [0, 10.5, 0], [0.1, 0, 10.5]], "electronic_permittivity_tensor": [[8.03, 0, 0.06], [0, 8.03, 0], [0.06, 0, 8.0]], "born_charges_e": [{"site": "In", "mean": 2.46, "tensor": [[2.45, -0.01, 0.02], [-0.02, 2.48, -0.12], [0, 0.13, 2.46]]}, {"site": "Al1", "mean": 2.28, "tensor": [[2.31, 0.2, -0.02], [-0.19, 2.26, -0.03], [0.01, 0.03, 2.26]]}, {"site": "Al2", "mean": 2.29, "tensor": [[2.28, 0.16, 0.02], [-0.22, 2.3, -0.13], [0.02, 0.18, 2.29]]}, {"site": "P1", "mean": -2.35, "tensor": [[-2.23, 0.01, 0.08], [0.02, -2.43, 0], [0.04, 0.02, -2.38]]}, {"site": "P2", "mean": -2.33, "tensor": [[-2.36, 0.11, -0.04], [0.13, -2.26, -0.04], [-0.01, -0.04, -2.38]]}, {"site": "P3", "mean": -2.36, "tensor": [[-2.46, 0.11, -0.06], [0.11, -2.36, -0.09], [-0.04, -0.07, -2.25]]}], "infrared_active_frequencies_cm-1": [73, 77, 95, 109, 127, 140, 149, 161, 182, 186, 259, 260, 281, 282, 298, 308, 314, 325, 331, 336, 349, 379, 386, 390, 399, 403, 412, 414, 423, 425, 427, 441, 443], "permittivity_that_each_adds": [0.0, 0.0, 0.0, 0.07, 0.05, 0.07, 0.02, 0.0, 0.03, 0.0, 0.06, 0.02, 0.0, 0.03, 0.03, 0.06, 0.08, 0.13, 0.01, 0.09, 0.0, 0.05, 0.04, 0.11, 0.01, 0.04, 0.2, 0.04, 0.14, 0.35, 0.27, 0.16, 0.32], "other_optical_frequencies_cm-1": [], "highest_polar_longitudinal_frequency_cm-1": 478}, "ground_state": {"method": "r²SCAN", "program": "dft", "energy_above_hull_meV_per_atom": 3, "magnetic_order": "none"}, "notes_on_the_results": {"notes": ["The k-mesh may be coarse for the vibrations. It wasn't refined further, since a small error in their forces would change the static permittivity by under 4%.", "Of the 2.48 that the ions add to the mean permittivity, 0.35 comes from the vibration at 425 cm⁻¹ (kinetic energy 51% Al and 49% P), 0.32 from that at 443 cm⁻¹ (53% P and 47% Al) and 0.27 from that at 427 cm⁻¹ (50% Al and 50% P). The lowest vibration that adds 0.1 or more is at 325 cm⁻¹ (85% P and 11% In), and adds 0.13. The polar vibrations' mean frequency, weighted by what each adds and taken over inverse squares, is 317 cm⁻¹. That leaves out those under 127 cm⁻¹, which together add only 0.07.", "The lowest optical vibration's kinetic energy is 74% In and 20% P, and the highest one's 53% P and 47% Al."]}, "run_times": {"this_property": ["r²SCAN DFPT Γ-point phonons, permittivity and Born charges with their ground state (12 atoms, 4×4×4 k-mesh, 6×6×6 k-mesh for the field's response in a reduced basis): 7.5 min on 16 vCPUs (Intel Xeon)."]}}